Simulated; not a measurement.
{"formula": "Ag2GaAlO4", "space_group": "P-3m1", "property": "core-level shift in X-ray photoemission", "of": {"line": "Al 2p", "reference": "aluminium, in space group 225"}, "method": {"name": "r²SCAN without spin–orbit coupling, with a core electron taken out of one atom in a supercell of 72 atoms, and the valence electrons relaxed (ΔSCF). Our own script subtracts the reference crystal's result", "program": "VASP 6.6.1, with our DFT code and pydefect 0.10.1 for a charged supercell's images", "known_error": "In our tests on 16 lines of oxides with a gap, 11 shifts were 0.4 to 1.5 eV above the measured ones, by 1.1 on average, and the others, which were Ti's and those of the narrow-gap Bi₂O₂Se, were up to 0.8 below them."}, "notes": ["The hole leaves the supercell charged. The screening part includes a correction of +0.37 eV for its periodic images, with the electrons' permittivity of 5.1 to 5.6 that our DFT code gives in r²SCAN.", "Where Al is bonded to oxygen or fluorine, as here, its line is less sure than usual. In our tests on oxides, a second code's shifts differed from VASP's by 0.3 to 0.5 eV.", "Counted from the valence band's top, as the known error's measurements of such crystals are too, a shift tells as much of that top as of the atom's charge. Counted from the Fermi level, as most spectra are, the line would lie higher by up to that top's real distance from the conduction band. The top is r²SCAN's, whose error differs between kinds of state, so a small shift between two crystals with unlike tops may be the functional's.", "A positive shift is a higher binding energy than the reference's. The initial-state part is from the level's depth in the ground state, and the screening part is positive where the hole is screened less well than in the reference. Satellites, vibrations and surfaces are left out.", "The level's depth is from the crystal's own cell, and the screening part from two runs of the supercell with the same settings, with the hole and without. There the hole's atom is a species of its own, and the others may have softer PAW files.", "The reference was calculated at its measured structure.", "The remaining notes are on the crystal's structure and ground state.", "r²SCAN puts Cu's and Ag's filled d levels too high, so such a compound's gap is typically 0.8 to 1.5 eV too narrow, and can close."], "structure": {"cell": {"a": 2.931, "c": 12.349}, "sites": [["Ag", "2d", "1/3", "2/3", 0.253], ["Ga", "1a", 0, 0, 0], ["Al", "1b", 0, 0, 0.5], ["O", "2d", "1/3", "2/3", 0.0827], ["O", "2d", "1/3", "2/3", 0.4238]], "relaxed_in": "r²SCAN", "starting_structure": "a calculated one from the Open Quantum Materials Database"}, "values": {"binding_energy_from_the_valence_band_top_eV": 72.82, "binding_energy_shift_eV": 0.12, "initial_state_part_eV": -1.84, "screening_part_eV": 1.96, "counted_from": "the valence band's top", "reference_counted_from": "the Fermi level"}, "ground_state": {"method": "r²SCAN", "program": "our DFT code", "energy_above_hull_meV_per_atom": 8, "magnetic_order": "none"}, "run_times": {"this_property": ["Our DFT code, r²SCAN DFPT permittivity and Born charges with their ground state (8 atoms, 225 k-points, 225-point k-mesh for the density and further k-points of its own for the field's response): 5 s on 16 vCPUs (AMD EPYC).", "pydefect, image-charge correction: 2 s on 4 vCPUs (Intel Xeon).", "Its runs, timed or not, include those on its reference."]}}